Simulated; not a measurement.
{"formula": "ZnMnCr2O6", "space_group": "R3", "property": "Bader charges", "method": {"name": "r²SCAN+U (U = 1.7 eV on Mn and 1 eV on Cr), with Bader's analysis of the density", "program": "our DFT code", "known_error": "In our tests on over 100 crystals, our DFT code's and VASP's mean charges of an element differed by 0.01 e in the median, and by about 0.3 e at most, in perchlorates, where our DFT code's match a calculation with all the electrons."}, "notes": ["A Bader charge is not an oxidation state: in a salt it's usually smaller, and in an alloy it also counts how the atoms share the space.", "Our own script averages the atoms' charges, and gives any maximum of the density on a bond between two like atoms of a non-metal or metalloid to those atoms.", "The remaining notes are on the crystal's structure and ground state.", "In our tests on oxides, the gap in r²SCAN with a U missed measured ones by 0.5 eV on average, and was about as often too wide as too narrow.", "r²SCAN+U can choose the wrong magnetic order, or give one to a crystal that really has none."], "structure": {"cell": {"a": 4.999, "c": 13.525}, "sites": [["Zn", "3a", 0, 0, 0], ["Mn", "3a", 0, 0, 0.4803], ["Cr", "3a", 0, 0, 0.2822], ["Cr", "3a", 0, 0, 0.7903], ["O", "9b", 0.0161, 0.2998, 0.3861], ["O", "9b", 0.0205, 0.674, 0.5468]], "relaxed_in": "r²SCAN+U (U = 1.7 eV on Mn and 1 eV on Cr)", "starting_structure": "a calculated one from the Alexandria database"}, "values": {"mean_charges_e": {"Zn": 1.38, "Mn": 1.98, "Cr": 1.89, "O": -1.19}, "mean_basin_volumes_Å3": {"Zn": 8.7, "Mn": 6.8, "Cr": 7.7, "O": 11.1}}, "ground_state": {"method": "r²SCAN+U", "program": "our DFT code", "energy_above_hull_meV_per_atom": 48, "magnetic_order": "ferromagnetic"}, "run_times": {"this_property": ["Our DFT code, r²SCAN+U single point with Bader charges (10 atoms, 8×8×8 k-mesh, spin-polarised): 36 s on 16 vCPUs (AMD EPYC)."]}}